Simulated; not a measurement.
{"formula": "HgSb4S8", "space_group": "C2/c", "property": "relaxed structure and ground state", "method": {"name": "r²SCAN+D4", "program": "dft", "in_general": "The crystal is relaxed with density functional theory in a plane-wave PAW code, using r²SCAN+D4, with spin. That is r²SCAN, a meta-GGA functional, with the D4 correction for dispersion forces. DFT starts from a learned potential's guess (PET-MAD or PET-OMat) where that lies near the starting structure, and from the starting structure too where the guess goes far. A few collinear magnetic orders are tried wherever a moment survives, and the relaxation keeps the starting symmetry unless such an order lowers it. All this is at 0 K, for perfectly ordered crystals, without zero-point energy, spin–orbit coupling or a Hubbard U. D4 adds an attraction between pairs of atoms, whose strength goes by their elements, their numbers of neighbours and their estimated charges, and a term for triples. For many elements the pairs' strength can change abruptly with the number of neighbours, which put steps of up to 40 meV per atom in the energies of their measured crystals as we scaled the cells. Such steps turned up with Be, Na, Mg, K, Ca, Cr, Mn, Fe, Co, Ni, Rb, Sr, Tc, Ru, Pd, In, Sn, Cs, Ba, Eu, Re, Os, Tl and Pb, though seldom with some of them. Smaller ones, of up to about 7 meV per atom, also turned up with some of the other elements, most often Mo and W."}, "values": {"volume_Å3_per_atom": 24.34, "density_g_per_cm3": 4.96, "formation_energy_eV_per_atom": -0.29, "band_gap_eV": 1.37, "least_direct_gap_eV": 1.54, "magnetic_order": "none"}, "structure": {"cell": {"a": 21.776, "b": 3.948, "c": 30.35, "beta": 104.08}, "sites": [["Hg", "4a", 0, 0, 0], ["Hg", "4e", 0, 0.5034, 0.25], ["Sb", "8f", 0.074, 0.0336, 0.8692], ["Sb", "8f", 0.0741, 0.47, 0.1191], ["Sb", "8f", 0.2145, 0.4602, 0.0423], ["Sb", "8f", 0.2145, 0.0656, 0.792], ["S", "8f", 0.0388, 0.0039, 0.6718], ["S", "8f", 0.0386, 0.4966, 0.4219], ["S", "8f", 0.092, -0.0034, 0.5595], ["S", "8f", 0.0918, 0.5002, 0.3097], ["S", "8f", 0.1825, 0.4776, 0.2286], ["S", "8f", 0.1826, 0.0089, 0.9787], ["S", "8f", 0.2228, 0.0148, 0.6485], ["S", "8f", 0.2226, 0.4905, 0.8986]], "relaxed_in": "r²SCAN+D4", "starting_structure": "a measured one from the Crystallography Open Database", "before_relaxation": {"space_group": "C2/c", "cell": {"a": 21.426, "b": 3.995, "c": 30.154, "beta": 104.26}, "sites": [["Hg", "4a", 0, 0, 0], ["Hg", "4e", 0, 0.4966, 0.25], ["Sb", "8f", 0.0747, 0.062, 0.8695], ["Sb", "8f", 0.0751, 0.4411, 0.1194], ["Sb", "8f", 0.2133, 0.435, 0.0423], ["Sb", "8f", 0.2137, 0.1015, 0.7917], ["S", "8f", 0.0394, 0.0128, 0.6727], ["S", "8f", 0.0387, 0.4879, 0.4226], ["S", "8f", 0.0936, 0.0013, 0.5595], ["S", "8f", 0.0937, 0.4915, 0.3101], ["S", "8f", 0.1814, 0.4673, 0.2278], ["S", "8f", 0.1817, 0.0138, 0.978], ["S", "8f", 0.2224, 0.0226, 0.6487], ["S", "8f", 0.2219, 0.4866, 0.8986]]}}, "measured": ["Measured at an unlisted temperature: a = 21.426 Å, b = 3.995 Å, c = 30.154 Å and β = 104.26° (Borisov et al., Crystallography Reports 55, 224, 2010; COD 9017849). The relaxed volume is 1.2% larger. In the measured cell, the relaxed fractional coordinates put every atom within 0.15 Å of its measured place."], "notes_on_the_results": {"notes": ["Relaxed HgSb₄S₈: space group C2/c, 52 atoms in the primitive cell, 24.34 Å³ per atom, 4.96 g/cm³", "Neighbours: Hg1 and Hg2 have 2 S at 2.35 Å (179 to 180° apart) [4 more S at 3.33 to 3.37 Å]. Sb1, Sb2 and Sb3 have 5 S at 2.47 to 2.93 Å [more S from 3.36 Å]. Sb4 has 6 S (5 at 2.48 to 2.94 and 1 at 3.33 Å) [2 more S at 3.61 to 3.62 Å]. S1, S2, S5 and S6 have 3 Sb at 2.47 to 2.87 Å. S3 has 1 Hg at 2.35 Å and 2 Sb at 2.67 and 2.86 Å. S4 has 1 Hg at 2.35 Å and 3 Sb (1 at 2.67, 1 at 2.86 and 1 at 3.33 Å). S7 and S8 have 1 S at 2.07 Å and 2 Sb at 2.66 to 2.94 Å. The shortest Sb–Sb distance is 3.70 Å and Hg–Hg 3.95 Å.", "The strongest bonds, judged by their lengths, form layers, and the shortest contact between those is Sb–S at 3.33 Å.", "DFT ends in this structure both from the starting structure and from a learned potential's guess.", "Formation energy: −0.290 eV per atom, from solid Hg (space group R-3m), rhombohedral Sb (space group R-3m) and orthorhombic S₈ (space group Fddd).", "Magnetism: no moments survive from a start with parallel spins.", "Band gap (r²SCAN+D4): 1.37 eV, indirect, from a point near k = (0.14, 0.23, 0.03) to a point near k = (0.44, 0, −0.35). The least direct gap is 1.54 eV, at a point near k = (0.17, 0, −0.19). Here k is in the reciprocal axes of the conventional cell."]}, "run_times": {"this_calculation": ["The learned potential PET-MAD, first guess at the structure, which DFT may not use (52 atoms): 16 s on 4 vCPUs (Intel Xeon).", "r²SCAN+D4 single point, 2 runs (52 atoms, 12 k-points, spin-polarised): 19 to 28 s each on 16 vCPUs.", "r²SCAN+D4 relaxation, 4 runs (52 atoms): from 22 s (12 k-points, 5 steps) to 58 s (12 k-points, 15 steps) on 16 vCPUs (AMD EPYC), summing to 2.5 min.", "r²SCAN+D4 single point with band energies, 4 runs (52 atoms, 12 k-points): from 25 s (bands at 25 k-points) to 64 s (bands at 45 k-points) on 16 vCPUs, summing to 2.8 min.", "Together these used 98 vCPU-minutes."]}}